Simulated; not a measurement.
{"material": "amorphous Hf₀.₉Ca₀.₁O₁.₁₆N₀.₅ on 4H-SiC", "family": "amorphous insulators on GaN and silicon carbide", "design": {"channel": "4H-SiC", "host": "Hf", "guest": "Ca", "share": 0.1, "nitrogen": 0.3}, "what": "one cell of amorphous Hf₀.₉Ca₀.₁O₁.₁₆N₀.₅", "formula": "Ca4Hf36N20O46", "method": "Quenched from the melt with the learned potential PET-MAD, which also gave the vibrations, and relaxed with its cell in r²SCAN (our DFT code). The gap with vibrations is from one snapshot, so its difference from the gap at rest is noisy. A gap is at Γ. It passes over one filled level for every 20 anions, and up to as many empty ones that are spread over fewer than ten atoms. The optical permittivity is from r²SCAN in VASP.", "check_against_measurements": {"summary": "Barriers for holes were compared with 18 photoemission values from three groups, mostly of simple oxides on GaN. A change of insulator within one group's values was 0.63 eV off, against 1.03 eV for predicting no change, but among the metal oxides alone it was hardly better than predicting no change. Barriers for electrons failed the same check (1.6 eV off, no better than no change), and oxynitrides, the interface's own dipole and the other properties are unchecked.", "properties": {"barrier for holes": {"bar": "missed, with an error in a change of 0.63 eV, where 0.5 was allowed and predicting no change gives 1.03", "least_change_taken_as_resolved": "0.65 eV"}}, "failed": {"barrier for electrons": "an error in a change of 1.63 eV, against a bar of 0.50 and 1.60 for predicting no change"}}, "known_limit": "Against 12 measured cases on GaN and SiC, ten of this method's conduction edges were within about 0.8 eV, as often high as low. MgO's was about 3 eV too low, and that of an oxide of Al and Ti 1.5 eV too high. So a change in the barrier for electrons between insulators was no better than predicting none.", "caveats": ["By our own rule, a cell is partly crystallised if its cations' strongest Bragg peak is over half a perfect crystal's. Glassy ones have 0.15 to 0.4 of it, and some lie between.", "The hybrid's gaps of these glasses can miss those of real films by about 2 eV either way. Silica's is 9.9 eV against a measured 8.9 (Afanas'ev and Stesmans, 2000), and MgO's barriers on GaN are 2.3 eV for holes and 0.1 for electrons, against a measured 1.2 and 2.8 (Supardan and colleagues, 2019)."], "quench_ps": 13.8, "partly_crystallised": false, "density_g_cm3": 9.057, "optical_permittivity_zz": 5.025, "gap_ev": {"r2scan": 3.409, "hse06": 4.219, "dielectric_dependent_pbe0": 4.563, "dielectric_dependent_pbe0_with_vibrations": 4.407}, "cations": {"Ca": {"anions_around": 6.0, "median_bond_angstrom": 2.376}, "Hf": {"anions_around": 6.167, "median_bond_angstrom": 2.128}}, "largest_force_left_ev_angstrom": 0.052, "structure_from_learned_potential": {"lattice_angstrom": [[11.155, 0.0, 0.0], [0.0, 11.155, 0.0], [0.0, 0.0, 11.155]], "sites_fractional": [["O", 0.6555, 0.2804, 0.0088], ["O", 0.5428, 0.9788, 0.1613], ["O", 0.1674, 0.0491, 0.1324], ["O", 0.9364, 0.1399, 0.5272], ["N", 0.0956, 0.7162, 0.7743], ["N", 0.8226, 0.9223, 0.4625], ["Hf", 0.5902, 0.3689, 0.8261], ["Hf", 0.0377, 0.2906, 0.4814], ["Hf", 0.2468, 0.6186, 0.7137], ["O", 0.7493, 0.2937, 0.5584], ["Hf", 0.5403, 0.0839, 0.6349], ["O", 0.2667, 0.4969, 0.0423], ["N", 0.9544, 0.1603, 0.0767], ["Hf", 0.1755, 0.5996, 0.1454], ["Hf", 0.0919, 0.1952, 0.2129], ["O", 0.5359, 0.2629, 0.6792], ["Hf", 0.0978, 0.0764, 0.9566], ["Hf", 0.7957, 0.4631, 0.5778], ["N", 0.3612, 0.8932, 0.3491], ["O", 0.6393, 0.8265, 0.3012], ["Hf", 0.3141, 0.4939, 0.4541], ["Hf", 0.6412, 0.6396, 0.3461], ["Hf", 0.5209, 0.9686, 0.3556], ["O", 0.8415, 0.6434, 0.942], ["N", 0.9468, 0.4538, 0.454], ["N", 0.3836, 0.146, 0.5467], ["Hf", 0.9925, 0.5678, 0.8502], ["O", 0.1529, 0.4754, 0.7743], ["O", 0.555, 0.9267, 0.5367], ["N", 0.1471, 0.141, 0.3814], ["Ca", 0.152, 0.9291, 0.3027], ["O", 0.4675, 0.3985, 0.1235], ["O", 0.6552, 0.1176, 0.4476], ["O", 0.3152, 0.7074, 0.8689], ["Hf", 0.5847, 0.1714, 0.1519], ["N", 0.2203, 0.3446, 0.505], ["Hf", 0.3159, 0.218, 0.3866], ["N", 0.9745, 0.4049, 0.9213], ["O", 0.4293, 0.1642, 0.0548], ["Ca", 0.4299, 0.6196, 0.0197], ["N", 0.6754, 0.308, 0.2568], ["O", 0.2127, 0.208, 0.7258], ["O", 0.1583, 0.873, 0.5173], ["Hf", 0.8926, 0.6166, 0.12], ["Hf", 0.5266, 0.627, 0.6104], ["Hf", 0.3118, 0.7764, 0.483], ["Ca", 0.3556, 0.9722, 0.0843], ["N", 0.819, 0.6239, 0.2956], ["O", 0.9486, 0.9766, 0.2736], ["N", 0.6377, 0.5021, 0.6923], ["Hf", 0.879, 0.9927, 0.1044], ["O", 0.8418, 0.8033, 0.7231], ["Hf", 0.8771, 0.8031, 0.3327], ["Hf", 0.6338, 0.4517, 0.0999], ["O", 0.4389, 0.3704, 0.4059], ["O", 0.0162, 0.9577, 0.7031], ["O", 0.4628, 0.0008, 0.7696], ["O", 0.4506, 0.6343, 0.4385], ["N", 0.8202, 0.4459, 0.1117], ["O", 0.2449, 0.7615, 0.095], ["O", 0.8678, 0.5614, 0.7202], ["O", 0.5959, 0.6344, 0.1627], ["Hf", 0.3333, 0.3167, 0.0335], ["Hf", 0.6058, 0.3003, 0.4212], ["O", 0.4057, 0.3442, 0.8543], ["O", 0.2438, 0.2888, 0.2061], ["O", 0.761, 0.2998, 0.81], ["O", 0.2315, 0.5709, 0.314], ["Hf", 0.8533, 0.2901, 0.9804], ["O", 0.0464, 0.7463, 0.2802], ["Hf", 0.6412, 0.839, 0.1073], ["Hf", 0.1491, 0.8004, 0.9386], ["N", 0.9573, 0.148, 0.8342], ["Hf", 0.4433, 0.8325, 0.8096], ["O", 0.5099, 0.8105, 0.9834], ["O", 0.4755, 0.1507, 0.3037], ["O", 0.7425, 0.0708, 0.209], ["O", 0.9391, 0.2573, 0.3168], ["Hf", 0.0257, 0.7994, 0.6271], ["O", 0.3816, 0.4943, 0.6356], ["N", 0.9968, 0.9171, 0.9679], ["Hf", 0.0496, 0.5968, 0.398], ["N", 0.7358, 0.0334, 0.7029], ["Hf", 0.35, 0.2971, 0.6628], ["O", 0.9434, 0.7135, 0.4901], ["O", 0.9769, 0.3253, 0.6553], ["O", 0.8255, 0.8037, 0.1465], ["O", 0.2387, 0.9541, 0.9099], ["O", 0.5971, 0.7486, 0.7501], ["Hf", 0.7144, 0.6226, 0.8159], ["Hf", 0.8313, 0.4186, 0.2983], ["Hf", 0.8278, 0.0869, 0.3845], ["Hf", 0.8708, 0.9555, 0.8245], ["O", 0.7456, 0.9458, 0.9808], ["Ca", 0.1705, 0.0577, 0.5969], ["N", 0.6102, 0.5242, 0.9313], ["O", 0.1778, 0.2429, 0.9591], ["O", 0.0241, 0.5183, 0.218], ["N", 0.6838, 0.4751, 0.4272], ["O", 0.0516, 0.6504, 0.0157], ["Hf", 0.0801, 0.307, 0.8077], ["Hf", 0.8422, 0.1889, 0.6866], ["O", 0.6688, 0.7041, 0.5228], ["Hf", 0.7214, 0.8703, 0.5963], ["N", 0.3833, 0.7507, 0.6487], ["N", 0.1884, 0.6307, 0.5333]]}, "structure_after_r2scan": {"lattice_angstrom": [[11.035, 0.193, 0.002], [0.193, 11.286, -0.087], [0.002, -0.087, 11.196]], "sites_fractional": [["O", 0.66, 0.2715, 0.0084], ["O", 0.535, 0.9889, 0.1609], ["O", 0.1691, 0.0447, 0.1247], ["O", 0.9332, 0.1426, 0.5177], ["N", 0.0936, 0.7136, 0.7803], ["N", 0.8046, 0.9294, 0.4424], ["Hf", 0.5853, 0.3672, 0.8244], ["Hf", 0.0376, 0.2924, 0.4796], ["Hf", 0.2462, 0.6164, 0.72], ["O", 0.7496, 0.303, 0.5621], ["Hf", 0.5443, 0.086, 0.6313], ["O", 0.2878, 0.4966, 0.0621], ["N", 0.9587, 0.1607, 0.0708], ["Hf", 0.1772, 0.6009, 0.1523], ["Hf", 0.0962, 0.1933, 0.209], ["O", 0.533, 0.2639, 0.6785], ["Hf", 0.1091, 0.0754, 0.9436], ["Hf", 0.7959, 0.4685, 0.5807], ["N", 0.3639, 0.8905, 0.3509], ["O", 0.6316, 0.8203, 0.2817], ["Hf", 0.3138, 0.4945, 0.4606], ["Hf", 0.6356, 0.6418, 0.3458], ["Hf", 0.5211, 0.9651, 0.3529], ["O", 0.8355, 0.6469, 0.9457], ["N", 0.9472, 0.4576, 0.4548], ["N", 0.3808, 0.1483, 0.5488], ["Hf", 0.9877, 0.5721, 0.8511], ["O", 0.1521, 0.4739, 0.7752], ["O", 0.5576, 0.9308, 0.5322], ["N", 0.1514, 0.1421, 0.3784], ["Ca", 0.1549, 0.9286, 0.3009], ["O", 0.4785, 0.3429, 0.1425], ["O", 0.6539, 0.1267, 0.4568], ["O", 0.3195, 0.6986, 0.8714], ["Hf", 0.5708, 0.1743, 0.1491], ["N", 0.2193, 0.347, 0.5083], ["Hf", 0.3177, 0.2196, 0.3878], ["N", 0.9665, 0.4094, 0.9191], ["O", 0.4209, 0.1515, 0.0423], ["Ca", 0.4321, 0.6388, 0.0328], ["N", 0.6896, 0.294, 0.2679], ["O", 0.2118, 0.2025, 0.7302], ["O", 0.1561, 0.877, 0.509], ["Hf", 0.8894, 0.6098, 0.1195], ["Hf", 0.5258, 0.6326, 0.6161], ["Hf", 0.3108, 0.7764, 0.4839], ["Ca", 0.3558, 0.9648, 0.0848], ["N", 0.8159, 0.6303, 0.2915], ["O", 0.9536, 0.9806, 0.2713], ["N", 0.632, 0.5023, 0.6994], ["Hf", 0.8946, 0.9968, 0.0998], ["O", 0.856, 0.815, 0.7097], ["Hf", 0.8773, 0.808, 0.3226], ["Hf", 0.625, 0.4371, 0.1074], ["O", 0.4373, 0.3717, 0.4048], ["O", 0.0351, 0.956, 0.7055], ["O", 0.4709, 0.9993, 0.763], ["O", 0.4458, 0.6345, 0.4458], ["N", 0.8124, 0.4442, 0.1149], ["O", 0.248, 0.7586, 0.0999], ["O", 0.8596, 0.5682, 0.7246], ["O", 0.561, 0.5863, 0.1929], ["Hf", 0.3323, 0.3115, 0.0332], ["Hf", 0.6091, 0.3077, 0.4266], ["O", 0.4014, 0.341, 0.8582], ["O", 0.2435, 0.2862, 0.2053], ["O", 0.7585, 0.2996, 0.8082], ["O", 0.2271, 0.5692, 0.3223], ["Hf", 0.8519, 0.2878, 0.977], ["O", 0.0503, 0.7443, 0.2783], ["Hf", 0.6549, 0.8744, 0.0958], ["Hf", 0.1516, 0.7939, 0.9413], ["N", 0.9598, 0.1508, 0.8308], ["Hf", 0.4307, 0.8419, 0.8135], ["O", 0.52, 0.8183, 0.988], ["O", 0.4731, 0.1462, 0.3068], ["O", 0.7393, 0.0571, 0.1978], ["O", 0.9465, 0.2636, 0.312], ["Hf", 0.0356, 0.7967, 0.6257], ["O", 0.3809, 0.4961, 0.6385], ["N", 0.0084, 0.9217, 0.9613], ["Hf", 0.0447, 0.5993, 0.3998], ["N", 0.7421, 0.0361, 0.6952], ["Hf", 0.3436, 0.2947, 0.6645], ["O", 0.9405, 0.7264, 0.4867], ["O", 0.9762, 0.3254, 0.6533], ["O", 0.8317, 0.8089, 0.1393], ["O", 0.2571, 0.937, 0.9017], ["O", 0.5899, 0.7431, 0.7614], ["Hf", 0.6995, 0.6152, 0.8304], ["Hf", 0.8324, 0.4158, 0.2983], ["Hf", 0.8202, 0.0939, 0.375], ["Hf", 0.8791, 0.9604, 0.8157], ["O", 0.7578, 0.961, 0.971], ["Ca", 0.1725, 0.0583, 0.5908], ["N", 0.5986, 0.5161, 0.9428], ["O", 0.1748, 0.2438, 0.9617], ["O", 0.0251, 0.5184, 0.2164], ["N", 0.6853, 0.4796, 0.429], ["O", 0.0546, 0.6471, 0.0167], ["Hf", 0.0774, 0.3115, 0.8074], ["Hf", 0.8419, 0.1905, 0.6811], ["O", 0.6644, 0.7071, 0.5266], ["Hf", 0.7278, 0.8707, 0.586], ["N", 0.3772, 0.7589, 0.6529], ["N", 0.1812, 0.6384, 0.5406]]}, "run_times": ["r²SCAN and HSE06 on the channel's crystal in our DFT code (8 atoms): 8 s on 16 vCPUs (Intel Xeon).", "melt, quench and vibrations of the glass with PET-MAD, 6 runs (106 atoms): 1,620 to 2,416 s each on 4 vCPUs (AMD EPYC).", "r²SCAN relaxation of the glass in our DFT code, 6 runs (106 atoms): 438 to 1,194 s each on 16 vCPUs (Intel Xeon).", "levels of the glass in our DFT code, once with HSE06 and twice with dielectric-dependent PBE0, 6 runs (106 atoms): 785 to 1,498 s each on 16 vCPUs (Intel Xeon).", "melt and quench of the insulator on the channel with PET-MAD, 10 runs (279 atoms): 1,269 to 1,679 s each on 16 vCPUs (AMD EPYC, Intel Xeon).", "r²SCAN relaxation of the stack in our DFT code, 10 runs (375 atoms): 412 to 892 s each on 16 vCPUs (Intel Xeon)."]}